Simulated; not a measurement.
{"formula": "Na2BiInTe4", "space_group": "P2/m", "property": "refractive index and optical absorption", "method": {"name": "r²SCAN with spin–orbit coupling, by independent particles, with the shift that would give HSE06's gap without the coupling, and without excitons, local fields or phonons", "program": "dft", "known_error": "In our tests it missed 15 measured gaps of compounds of Tl, Pb or Bi by 0.4 eV on average, mostly too low, and eight refractive indices were 4% too high."}, "notes": ["Each transition is smeared by 0.1 eV, which limits how well an onset is placed.", "The remaining notes are on the crystal's structure and ground state.", "Without spin–orbit coupling, the gap in r²SCAN+rVV10 of a compound of Pb, Bi or Po can be far wider than the real one, as it is in PbTe and Bi₂Te₃."], "values": {"refractive_index_at_long_wavelengths": 3.53, "electronic_permittivity": 12.5, "refractive_index_at_589_nm": 3.55, "refractive_index_at_589_nm_by_polarisation": {"along b": 3.55, "nearly perpendicular to the bc plane": 3.46, "at 5° from c": 3.73}, "birefringence_at_long_wavelengths": 0.479, "birefringence_at_589_nm": 0.272, "abbe_number": null, "onset_of_direct_absorption_at_1_per_μm_eV": 1.25, "onset_above_band_gap_eV": 0.74, "onset_of_direct_absorption_at_10_per_μm_eV": 1.56, "direct_absorption_at_589_nm_per_μm": 26, "efficiency_of_an_ideal_solar_cell_0.5_μm_thick_by_direct_absorption_percent": 8.6}, "structure": {"cell": {"a": 7.561, "b": 4.365, "c": 7.93, "beta": 108.44}, "sites": [["Na", "1a", 0, 0, 0], ["Na", "1e", 0.5, 0.5, 0], ["Bi", "1f", 0, 0.5, 0.5], ["In", "1g", 0.5, 0, 0.5], ["Te", "2m", 0.2557, 0, 0.7363], ["Te", "2n", 0.2689, 0.5, 0.2722]], "relaxed_in": "r²SCAN+rVV10", "starting_structure": "a calculated one from the Alexandria database"}, "ground_state": {"method": "r²SCAN+rVV10", "program": "dft", "energy_above_hull_meV_per_atom": 22, "magnetic_order": "none"}, "notes_on_the_results": {"notes": ["Every transition is moved up by 0.24 eV, which without the coupling would make the least direct gap 0.97 eV, as in HSE06. The coupling narrows r²SCAN's least direct gap by 0.17 eV, to 0.56 eV, which the shift makes 0.80 eV. It narrows r²SCAN's band gap by 0.04 eV, and the same change turns the 0.55 eV in HSE06 into 0.51 eV.", "Direct absorption that is under 1 per μm, but can still matter in a thick piece, begins at the least direct gap of 0.80 eV.", "Some polarisation reaches 1 per μm at 1.23 eV, and at 1.33 eV all of them do, a spread of 0.11 eV. The first polarisation lies at 5° from a and the last perpendicular to the ab plane, 88° apart.", "Up to 8 eV, the mean ε₂, smoothed by 0.1 eV, has peaks of 12 at 1.9 eV, 16 at 2.6 eV and 13 at 4.0 eV.", "Light of 589 nm lies above the direct gap, so the index there is the real part of a complex one, which we haven't tested and which can change fast with the wavelength. The mean index doesn't rise from 656 nm to 486, where it is 4.09 and 4.05, so it has no Abbe number.", "Sunlight (AM1.5G) offers 66.6 mA/cm² above the band gap of 0.51 eV, of which a film 500 nm thick on a mirror, with no reflection at its front, absorbs 39.7 by direct transitions. With only the radiative loss of a perfect absorber with that gap, a film's efficiency would be 8.6%.", "Without the coupling, by the same functional and shift, absorption would reach 1 per μm at 1.50 eV, which is 0.95 eV above its band gap of 0.55 eV; the spread between polarisations would be 0.15 eV; at 589 nm the absorption would be 31 per μm and the index 3.87; a film's efficiency would be 7.7%.", "The onsets share the error of HSE06's gap. In our tests on 27 semiconductors to which it gave under 1 eV, HSE06 missed the measured gap by 0.2 eV on average."]}, "run_times": {"this_property": ["r²SCAN single point, 2 runs (8 atoms): 7 s (36 k-points) and 15 s (144 k-points) on 4 vCPUs (Intel Xeon).", "r²SCAN single point with band energies (8 atoms, 100 k-points, bands at 162 k-points): 15 s on 16 vCPUs (Intel Xeon).", "r²SCAN single point with band energies, 2 runs (8 atoms, 100 k-points): 17 s (bands at 15 k-points) and 19 s (bands at 40 k-points) on 4 vCPUs (Intel Xeon).", "HSE06 single point with band energies (8 atoms, 54 k-points, bands at 7 k-points): 26 s on 16 vCPUs (Intel Xeon).", "r²SCAN+SOC single point with band energies (8 atoms, 54 k-points, with a search for the band edges over many further k-points): 20 s on 16 vCPUs (Intel Xeon).", "r²SCAN+SOC ground state and band symmetries (8 atoms, 96 k-points): 78 s on 16 vCPUs (Intel Xeon).", "r²SCAN+SOC single point with independent-particle optics (8 atoms, 180 k-points, 1,440-point k-mesh for the optics, 198 bands): 16 min on 16 vCPUs (Intel Xeon).", "r²SCAN single point with independent-particle optics (8 atoms, 180 k-points, 1,440-point k-mesh for the optics, 99 bands): 44 s on 16 vCPUs (Intel Xeon).", "r²SCAN single point with independent-particle optics (8 atoms, 140 k-points, 70-point k-mesh for the optics, 99 bands, k·p interpolation between the k-points): 2.0 min on 4 vCPUs (Intel Xeon).", "Together these used 5.3 vCPU-hours."]}}